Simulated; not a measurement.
{"formula": "KCN", "space_group": "Pmmn", "property": "relaxed structure and ground state", "method": {"name": "PBE", "program": "dft", "in_general": "The crystal is relaxed with density functional theory in a plane-wave PAW code, using PBE, a GGA functional, with spin. DFT starts from a learned potential's guess (PET-MAD or PET-OMat) where that lies near the starting structure, and from the starting structure too where the guess goes far. A few collinear magnetic orders are tried wherever a moment survives, and the relaxation keeps the starting symmetry unless such an order lowers it. All this is at 0 K, for perfectly ordered crystals, without zero-point energy, spin–orbit coupling, a Hubbard U or long-range dispersion forces.", "caveats": ["At room temperature it is cubic, with its CN ions oriented at random. This is the ordered orthorhombic form that it takes when cold."]}, "structure": {"origin_choice": 2, "cell": {"a": 4.254, "b": 6.235, "c": 5.339}, "sites": [["K", "2a", 0.25, 0.25, 0.2296], ["C", "2b", 0.25, 0.75, 0.3563], ["N", "2b", 0.25, 0.75, 0.1358]], "relaxed_in": "PBE", "starting_structure": "a calculated one from the Materials Cloud three-dimensional crystals database, as copied in the data set Massive Atomic Diversity", "before_relaxation": {"space_group": "Pmmn", "origin_choice": 2, "cell": {"a": 4.145, "b": 6.061, "c": 5.267}, "sites": [["K", "2a", 0.25, 0.25, 0.2275], ["C", "2b", 0.25, 0.75, 0.3602], ["N", "2b", 0.25, 0.75, 0.1366]]}}, "values": {"volume_Å3_per_atom": 23.61, "density_g_per_cm3": 1.53, "formation_energy_eV_per_atom": -0.274, "band_gap_eV": 5.25, "least_direct_gap_eV": 5.47, "magnetic_order": "none"}, "notes_on_the_results": {"notes": ["Relaxed KCN: space group Pmmn, 6 atoms in the primitive cell, 23.61 Å³ per atom, 1.53 g/cm³", "Neighbours: K has 4 N (2 at 2.89 and 2 at 3.16 Å) and 4 C (2 at 3.07 and 2 at 3.19 Å) [2 more C at 3.78 Å]. C has 1 N at 1.18 Å and 4 K (2 at 3.07 and 2 at 3.19 Å). N has 1 C at 1.18 Å and 4 K (2 at 2.89 and 2 at 3.16 Å).", "Formation energy: −0.274 eV per atom, from bcc K (space group Im-3m), graphite (space group P6_3/mmc) and N₂ molecules.", "Magnetism: no moments survive from a start with parallel spins.", "Band gap (PBE): 5.25 eV, indirect, from the zone-boundary point k = (0, 0, 0.5) to Γ. The least direct gap is 5.47 eV, at a point near k = (0, 0, 0.28). Here k is in the reciprocal axes of the conventional cell."]}, "run_times": {"this_calculation": ["PBE single point, 2 runs (6 atoms): 3 s (72 k-points, spin-polarised) and 4 s (280 k-points) on 4 vCPUs (AMD EPYC).", "PBE relaxation (6 atoms, 72 k-points, 7 steps): 4 s on 4 vCPUs (AMD EPYC).", "PBE single point with band energies, 2 runs (6 atoms, 72 k-points): 4 s (bands at 96 k-points) and 4 s (bands at 15 k-points) on 4 vCPUs (AMD EPYC).", "Together these used 76 vCPU-seconds."]}}